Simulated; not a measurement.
{"series": "Capture at the (+1/0) level of Cl_O in α-Al₂O₃, alone and with a neighbouring defect", "what_changes": "the neighbour", "about": "These values are gathered from the members' own records, and the series may have further members that aren't given here. A pair of members is compared in the methods that have both. The methods disagree on it if two put it in opposite orders, each by more than any stated margin, and it's otherwise too close to tell if one is within that margin. Signs are counted likewise. A percentage is null where the mean size is within the margin. Agreement between methods doesn't show that they're right.", "quantities": [{"quantity": "the level above the valence band, in eV", "methods_and_checks": ["DFT, in supercells of 120 to 224 sites, with the screened hybrid HSE06, r²SCAN with 1/ε∞ of exact exchange (DD-r²SCAN), the middle-range hybrid HISS and plain r²SCAN. Each has its own band edges and its own curves, along the line between the two charges' minima. A small v is a vacancy. HSE06's levels passed their lab check, missing 55 measured ones, mostly in Si, Ge and GaN, by 0.13 eV on average (10% of the gap), while HISS's and r²SCAN's failed it. HSE06's differences within a host missed by 0.14 eV, nearly their own mean size, its only three in oxides were about 0.4 eV too shallow, and no gate oxide or silicon nitride was checked."], "members": [{"member": "Cl_O–v_Al", "note": "Its own record has further notes.", "HSE06": 1.32, "HISS": 1.83, "r²SCAN": 0.72}, {"member": "Cl_O–v_O", "HSE06": 6.64, "DD-r²SCAN": 7.72, "HISS": 7.37, "r²SCAN": 5.81}, {"member": "Cl_O–H_i", "note": "+1 is never the stable charge.", "HSE06": 4.1, "DD-r²SCAN": 5.2, "HISS": 4.72, "r²SCAN": 3.36}, {"member": "C_O–Cl_O", "note": "Its own record has further notes.", "HSE06": 3.54, "DD-r²SCAN": 4.44, "HISS": 4.1, "r²SCAN": 2.63}, {"member": "Cl_O–N_O", "note": "Its own record has further notes.", "HSE06": 2.66, "DD-r²SCAN": 3.86, "HISS": 3.36, "r²SCAN": 1.94}, {"member": "Cl_O–O_i", "note": "0 is never the stable charge. Its own record has further notes.", "HSE06": 4.22, "DD-r²SCAN": 5.21, "HISS": 4.94, "r²SCAN": 3.22}, {"member": "Cl_O–Mg_Al", "note": "+1 is never the stable charge. It's outside the gap in r²SCAN.", "DD-r²SCAN": 1.54, "r²SCAN": -0.08}, {"member": "Cl_O–Cl_O", "note": "+1 is never the stable charge.", "HSE06": 6.89, "DD-r²SCAN": 8.23, "HISS": 7.73, "r²SCAN": 6.27}, {"member": "Ca_Al–Cl_O", "HSE06": 0.84, "HISS": 1.27, "r²SCAN": 0.23}, {"member": "Cl_O–Zn_Al", "note": "Its own record has further notes.", "HSE06": 0.8, "DD-r²SCAN": 1.85, "HISS": 1.31, "r²SCAN": 0.18}, {"member": "Cl_O–Ga_Al", "note": "0 is never the stable charge.", "HSE06": 6.82, "DD-r²SCAN": 8.06, "HISS": 7.64, "r²SCAN": 5.99}, {"member": "Cl_O–Ge_Al", "note": "+1 is never the stable charge.", "HSE06": 4.47, "DD-r²SCAN": 5.62, "HISS": 5.12, "r²SCAN": 3.73}, {"member": "Cl_O–Y_Al", "note": "0 is never the stable charge. It's outside the gap in r²SCAN.", "HSE06": 7.98, "DD-r²SCAN": 9.14, "HISS": 8.75, "r²SCAN": 7.18}, {"member": "Cl_O–Zr_Al", "note": "Its own record has further notes.", "HSE06": 6.62, "DD-r²SCAN": 7.68, "HISS": 7.33, "r²SCAN": 5.83}]}, {"quantity": "the mean of the two charges' relaxation energies, in eV", "methods_and_checks": ["DFT, in supercells of 120 to 224 sites, with the screened hybrid HSE06, r²SCAN with 1/ε∞ of exact exchange (DD-r²SCAN), the middle-range hybrid HISS and plain r²SCAN. Each has its own band edges and its own curves, along the line between the two charges' minima. A small v is a vacancy. These missed their lab check: 20 in HSE06, mostly in GaN, were too large by 0.17 eV on average (53% of their mean), as an offset and not a factor, though changes within a host were good to 28%."], "members": [{"member": "Cl_O–v_Al", "note": "Its own record has further notes.", "HSE06": 1.28, "DD-r²SCAN": 1.51, "HISS": 1.51, "r²SCAN": 1.02}, {"member": "Cl_O–v_O", "note": "r²SCAN's rests on an extended curve.", "HSE06": 1.69, "HISS": 1.83, "r²SCAN": 1.68}, {"member": "Cl_O–H_i", "note": "+1 is never the stable charge.", "HSE06": 2.46, "DD-r²SCAN": 2.71, "HISS": 2.72, "r²SCAN": 2.38}, {"member": "C_O–Cl_O", "note": "Its own record has further notes.", "HSE06": 2.03, "DD-r²SCAN": 2.09, "HISS": 2.1, "r²SCAN": 1.89}, {"member": "Cl_O–N_O", "note": "Its own record has further notes.", "HSE06": 1.42, "DD-r²SCAN": 1.52, "HISS": 1.52, "r²SCAN": 1.36}, {"member": "Cl_O–O_i", "note": "0 is never the stable charge. Its own record has further notes. HSE06's, HISS's and r²SCAN's rest on an extended curve.", "HSE06": 3.93, "DD-r²SCAN": 4.24, "HISS": 4.38, "r²SCAN": 3.48}, {"member": "Cl_O–Mg_Al", "note": "+1 is never the stable charge. HSE06's, DD-r²SCAN's, HISS's and r²SCAN's rest on an extended curve.", "HSE06": 1.51, "DD-r²SCAN": 1.73, "HISS": 1.72}, {"member": "Cl_O–Cl_O", "note": "+1 is never the stable charge. r²SCAN's rests on an extended curve.", "HSE06": 1.67, "DD-r²SCAN": 1.88, "HISS": 1.94, "r²SCAN": 1.61}, {"member": "Ca_Al–Cl_O", "note": "HSE06's and r²SCAN's rest on an extended curve.", "HSE06": 1.52, "DD-r²SCAN": 1.75, "HISS": 1.74, "r²SCAN": 1.05}, {"member": "Cl_O–Zn_Al", "note": "Its own record has further notes. r²SCAN's rests on an extended curve.", "HSE06": 1.31, "DD-r²SCAN": 1.65, "HISS": 1.62, "r²SCAN": 0.86}, {"member": "Cl_O–Ga_Al", "note": "0 is never the stable charge. HSE06's, DD-r²SCAN's and r²SCAN's rest on an extended curve.", "HSE06": 1.79, "DD-r²SCAN": 1.98, "HISS": 1.95, "r²SCAN": 1.69}, {"member": "Cl_O–Ge_Al", "note": "+1 is never the stable charge.", "HSE06": 1.66, "DD-r²SCAN": 1.83, "HISS": 1.84, "r²SCAN": 1.58}, {"member": "Cl_O–Y_Al", "note": "0 is never the stable charge. HSE06's, DD-r²SCAN's, HISS's and r²SCAN's rest on an extended curve.", "HSE06": 1.1, "DD-r²SCAN": 1.2, "HISS": 1.19, "r²SCAN": 1.06}, {"member": "Cl_O–Zr_Al", "note": "Its own record has further notes.", "HSE06": 1.07, "DD-r²SCAN": 1.12, "HISS": 1.12, "r²SCAN": 1.05}]}, {"quantity": "the classical barrier to capturing an electron, in eV, where the level is in the gap and the curves give one under 2.5", "methods_and_checks": ["DFT, in supercells of 120 to 224 sites, with the screened hybrid HSE06, r²SCAN with 1/ε∞ of exact exchange (DD-r²SCAN), the middle-range hybrid HISS and plain r²SCAN. Each has its own band edges and its own curves, along the line between the two charges' minima. A small v is a vacancy. These missed their lab check: half of 16 in HSE06 were 0.12 to 2.3 eV where the measured activation energy is under 0.09, so a high one doesn't show that the real capture is slow."], "members": [{"member": "Cl_O–v_Al", "note": "Its own record has further notes. HSE06's is over 2.5."}, {"member": "Cl_O–v_O", "note": "DD-r²SCAN's, HISS's and r²SCAN's rest on an extended curve.", "HSE06": 0.01, "DD-r²SCAN": 0.04, "HISS": 0.0, "r²SCAN": 0.02}, {"member": "Cl_O–H_i", "note": "+1 is never the stable charge."}, {"member": "C_O–Cl_O", "note": "Its own record has further notes. DD-r²SCAN's rests on an extended curve."}, {"member": "Cl_O–N_O", "note": "Its own record has further notes. HSE06's is over 2.5."}, {"member": "Cl_O–O_i", "note": "0 is never the stable charge. Its own record has further notes. HSE06's, HISS's and r²SCAN's rest on an extended curve.", "HSE06": 0.03, "DD-r²SCAN": 0.0, "HISS": 0.02, "r²SCAN": 0.01}, {"member": "Cl_O–Mg_Al", "note": "+1 is never the stable charge. HSE06's is over 2.5."}, {"member": "Cl_O–Cl_O", "note": "+1 is never the stable charge. DD-r²SCAN's and r²SCAN's rest on an extended curve.", "HSE06": 0.02, "DD-r²SCAN": 0.0, "HISS": 0.0, "r²SCAN": 0.06}, {"member": "Ca_Al–Cl_O", "note": "HSE06's is over 2.5."}, {"member": "Cl_O–Zn_Al", "note": "Its own record has further notes. HSE06's is over 2.5."}, {"member": "Cl_O–Ga_Al", "note": "0 is never the stable charge. HSE06's, DD-r²SCAN's and r²SCAN's rest on an extended curve.", "HSE06": 0.02, "DD-r²SCAN": 0.01, "HISS": 0.0, "r²SCAN": 0.03}, {"member": "Cl_O–Ge_Al", "note": "+1 is never the stable charge."}, {"member": "Cl_O–Y_Al", "note": "0 is never the stable charge. HSE06's, DD-r²SCAN's and HISS's rest on an extended curve.", "DD-r²SCAN": 0.01, "HISS": 0.06}, {"member": "Cl_O–Zr_Al", "note": "Its own record has further notes. DD-r²SCAN's and r²SCAN's rest on an extended curve.", "HSE06": 0.04, "r²SCAN": 0.01}]}, {"quantity": "the classical barrier to capturing a hole, in eV, where the level is in the gap and the curves give one under 2.5", "methods_and_checks": ["DFT, in supercells of 120 to 224 sites, with the screened hybrid HSE06, r²SCAN with 1/ε∞ of exact exchange (DD-r²SCAN), the middle-range hybrid HISS and plain r²SCAN. Each has its own band edges and its own curves, along the line between the two charges' minima. A small v is a vacancy. These missed their lab check: half of 16 in HSE06 were 0.12 to 2.3 eV where the measured activation energy is under 0.09, so a high one doesn't show that the real capture is slow."], "members": [{"member": "Cl_O–v_Al", "note": "Its own record has further notes. HSE06's, DD-r²SCAN's and HISS's rest on an extended curve.", "HSE06": 0.02, "HISS": 0.03, "r²SCAN": 0.0}, {"member": "Cl_O–v_O", "note": "HSE06's is over 2.5."}, {"member": "Cl_O–H_i", "note": "+1 is never the stable charge."}, {"member": "C_O–Cl_O", "note": "Its own record has further notes."}, {"member": "Cl_O–N_O", "note": "Its own record has further notes. r²SCAN's rests on an extended curve.", "r²SCAN": 0.08}, {"member": "Cl_O–O_i", "note": "0 is never the stable charge. Its own record has further notes.", "r²SCAN": 0.07}, {"member": "Cl_O–Mg_Al", "note": "+1 is never the stable charge. HSE06's, DD-r²SCAN's and HISS's rest on an extended curve.", "DD-r²SCAN": 0.0, "HISS": 0.07}, {"member": "Cl_O–Cl_O", "note": "+1 is never the stable charge. HSE06's is over 2.5."}, {"member": "Ca_Al–Cl_O", "note": "HSE06's, DD-r²SCAN's and r²SCAN's rest on an extended curve.", "HSE06": 0.05, "DD-r²SCAN": 0.02, "HISS": 0.02}, {"member": "Cl_O–Zn_Al", "note": "Its own record has further notes. HSE06's, DD-r²SCAN's and r²SCAN's rest on an extended curve.", "HSE06": 0.04, "DD-r²SCAN": 0.03, "HISS": 0.01, "r²SCAN": 0.08}, {"member": "Cl_O–Ga_Al", "note": "0 is never the stable charge. HSE06's is over 2.5."}, {"member": "Cl_O–Ge_Al", "note": "+1 is never the stable charge."}, {"member": "Cl_O–Y_Al", "note": "0 is never the stable charge. HSE06's is over 2.5."}, {"member": "Cl_O–Zr_Al", "note": "Its own record has further notes. HSE06's is over 2.5."}]}]}